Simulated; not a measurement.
{"formula": "Ge3N4", "space_group": "Fd-3m", "property": "point defect", "of": {"defect": "Cr on Ge's site", "site": ["Ge", "8a", 0.125, 0.125, 0.125]}, "method": {"name": "HSE06 supercell at one k-point, with the atoms held where r²SCAN left them after a search in PBEsol, and corrected for its size", "program": "VASP 6.6.1, with our DFT code for the band gap and the permittivities, and pydefect 0.10.1 for the correction", "known_error": "Twelve levels of V to Ni in five semiconductors, none an oxide or halide, lay 0.2 eV too near the valence band on average and up to 0.75."}, "notes": ["Only the nearest neighbours are listed, so longer bonds may be left out.", "The remaining notes are on the crystal's structure and ground state.", "The gap in r²SCAN is typically 20 to 30% too narrow, by our tests."], "caution": "Some of these results are doubtful; see the notes after them.", "structure": {"origin_choice": 2, "cell": {"a": 8.215}, "sites": [["Ge", "8a", 0.125, 0.125, 0.125], ["Ge", "16d", 0.5, 0.5, 0.5], ["N", "32e", 0.2581, 0.2581, 0.2581]], "relaxed_in": "r²SCAN", "starting_structure": "a calculated one from the Materials Project"}, "values": {"host_band_gap_eV": 3.44, "stable_charges": [2, 0, -1, -2], "further_charges_may_be_stable": true, "transition_levels": [{"charges": "+2/0", "above_valence_band_eV": 0.74, "below_conduction_band_eV": 2.7}, {"charges": "0/-1", "above_valence_band_eV": 2.28, "below_conduction_band_eV": 1.16}, {"charges": "-1/-2", "above_valence_band_eV": 3.26, "below_conduction_band_eV": 0.18}]}, "ground_state": {"method": "r²SCAN", "program": "our DFT code", "energy_above_hull_meV_per_atom": 108, "magnetic_order": "none"}, "notes_on_the_results": {"notes": ["Charges from +2 to −4 were calculated, in a supercell of 84 atoms whose images lie 10.1 Å apart. There, at one mean-value k-point, away from Γ, VASP relaxed 32 defect structures with PBEsol, and then, with r²SCAN, the best at each charge that the defect held. A relaxation stops, often at its first step in the second functional, once it is predicted to gain under 4 meV more in the first or 8 meV in the second, and that gain is counted. One that runs out of steps may have up to 50 meV left. The size correction (after Kumagai and Oba) uses a static permittivity of 14.8. Of two sites it is on the one that is lowest at a charge of +2, by 1.00 eV in PBEsol. Its other charges were started only there, and on another site its levels may differ.", "VASP then ran HSE06 on five of the defect's structures and on the perfect cell, with the atoms held. Those are the states that were stable in r²SCAN or might become so, and the hybrid hasn't tested any other charge. The valence-band top is the perfect cell's highest level, moved by r²SCAN's step from its k-point to the true top, and the gap of 3.4 eV is HSE06's by our DFT code.", "As the Fermi level rises through the gap, the defect's charge goes from +2 to 0, then −1, then −2. (+2/0) lies 0.74 eV above the valence-band top and 2.70 eV below the conduction-band bottom. It takes more than one electron at once, but there the charge +1 lies 0.05 eV higher, so near that a negative U isn't shown. (0/−1) lies 2.28 eV above the valence-band top and 1.16 eV below the conduction-band bottom. (−1/−2) lies 3.26 eV above the valence-band top and 0.18 eV below the conduction-band bottom.", "Counting from the valence-band top, the study from r²SCAN's energies, in the same gap, has (+2/0) at 1.22 eV; (0/−1) at 2.67 eV; (−1/−2) at 3.42 eV.", "At a charge of +2, it has 4 N at 1.76 Å, where Ge had 4 N at 1.89 Å. At a charge of 0, with two unpaired electrons and 88% of the atoms' spin on one Cr, it has 4 N at 1.88 Å, where Ge had 4 N at 1.89 Å. At a charge of −1, with three unpaired electrons and 90% of the atoms' spin on one Cr, it has 4 N at 1.94 Å, where Ge had 4 N at 1.89 Å. At a charge of −2, with four unpaired electrons and 88% of the atoms' spin on one Cr, it has 4 N at 1.96 to 2.01 Å, where Ge had 4 N at 1.89 Å.", "At a charge of −2, HSE06 leaves a force of 0.8 eV/Å, net of any in the perfect cell, on an atom, so that state might gain up to some tenths of an eV by relaxing.", "Where Cr has a partly filled d or f shell, its levels are less sure, since its structures and spins are r²SCAN's, and a hybrid too can misplace such a shell. That near the conduction-band bottom, and at so high a charge, (−1/−2) may not lie in the gap at all, given the error of the correction for the cell's size.", "HSE06 often makes so wide a gap too narrow, by a few tenths of an eV or, in the widest, by over 2 eV, so levels may lie further from one edge or both than is given, and one just inside the true gap may be missed.", "The remaining notes are on the crystal's structure and ground state.", "The crystal lies 108 meV per atom above another structure of this formula, one from the Materials Project in space group P31c."]}, "run_times": {"this_property": ["Our DFT code, r²SCAN single point (14 atoms, 4×4×4 k-mesh): 5 s on 4 vCPUs (AMD EPYC).", "Our DFT code, HSE06 single point with band energies (14 atoms, 4×4×4 k-mesh, bands at 1 k-point): 16 s on 16 vCPUs (AMD EPYC).", "Our DFT code, r²SCAN single point with band energies (14 atoms, 5×5×5 k-mesh, bands at 4 k-points): 6 s on 4 vCPUs (AMD EPYC).", "Our DFT code, r²SCAN DFPT Γ-point phonons, permittivity and Born charges with their ground state (14 atoms, 5×5×5 k-mesh, further k-points of its own for the field's response): 42 s on 4 vCPUs (AMD EPYC 9R45).", "pydefect, finite-size charge corrections, 36 runs: 2 to 3 s each on 4 vCPUs, summing to 82 s.", "Its runs, timed or not, include those on the perfect crystal, and the semilocal search for the defect's structures."]}}